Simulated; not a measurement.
{"formula": "SnGeSe3", "space_group": "P-31m", "property": "plasma frequency and Fermi velocity", "method": {"name": "r²SCAN+rVV10", "program": "The DFT code and BoltzTraP2 26.3.1", "known_error": "In our tests on 28 metals, its plasma frequencies missed the measured ones by 13% in the median and were mostly too high, most of all in the magnets Fe and FeSn, at 1.7 and 2.6 times the measured."}, "notes": ["BoltzTraP2 interpolated the bands from 116 irreducible k-points. The sums over the Fermi surface are at 300 K, without spin–orbit coupling. The plasma frequency is Drude's, unscreened. All electrons are taken to have one mean free path λ, which isn't calculated. Correlations that make electrons heavier are left out."], "structure": {"cell": {"a": 6.667, "c": 6.753}, "sites": [["Sn", "2c", "1/3", "2/3", 0], ["Ge", "2e", 0, 0, 0.1772], ["Se", "6k", 0.3392, 0, 0.2771]], "relaxed_in": "r²SCAN+rVV10", "starting_structure": "a calculated one from the Alexandria database"}, "values": {"plasma_frequency_eV": 2.41, "rms_fermi_velocity_1e5_m_per_s": 3.5, "resistivity_times_mean_free_path_1e-16_ohm_m2": 35.4, "lowest_plasma_frequency_eV": 2.37, "highest_plasma_frequency_eV": 2.47, "resistivity_times_mean_free_path_along_best_axis_1e-16_ohm_m2": 31.0, "resistivity_times_mean_free_path_along_worst_axis_1e-16_ohm_m2": 38.0}, "ground_state": {"method": "r²SCAN+rVV10", "program": "dft", "energy_above_hull_meV_per_atom": 28, "magnetic_order": "none"}, "notes_on_the_results": {"notes": ["The plasma frequency is 2.37 eV in the ab plane and 2.47 along c, with a root mean square of 2.41. On their own k-mesh, these sums have 0.47 states per eV and atom at the Fermi level.", "The resistivity times λ is 38.0 × 10⁻¹⁶ Ω m² in the ab plane and 31.0 along c, with a harmonic mean of 35.4.", "The remaining notes are on the crystal's structure and ground state.", "Another structure of this formula, one built by analogy with a form of SnGeS₃, in space group P2_1/c, lies 21 meV per atom below the crystal."]}, "run_times": {"this_property": ["r²SCAN+rVV10 single point with band energies, 3 runs (10 atoms, 6×6×6 k-mesh): from 8 s (bands at 44 k-points) to 33 s (bands at 320 k-points) on 16 vCPUs (AMD EPYC), summing to 52 s.", "BoltzTraP2, band interpolation and Boltzmann transport, 2 runs (10 atoms, 2 bands): 3 s (44 irreducible k-points) and 3 s (116 irreducible k-points) on 4 vCPUs (AMD EPYC).", "Together these used 14 vCPU-minutes."]}}